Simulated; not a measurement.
{"formula": "Ca2La3Sn3", "space_group": "P6_3/mcm", "property": "relaxed structure and formation energy", "method": {"name": "r²SCAN", "program": "dft", "known_error": "On alloys and other crystals with few anions or none in our tests, it missed measured formation enthalpies by 0.05 eV per atom and volumes by 1.5% on average. Its competing phases and elements may have used any of our builds. Put on one zero, their energies agreed within 0.13 meV per atom in nine of ten, but about one magnetic run in fifty ended in another state."}, "notes": ["A learned potential took the relaxation's first steps, and DFT finished it. No distortion of lower symmetry was looked for, except any that an order of spins or orbitals brings, so the crystal may be unstable against one.", "The formation energy is relative to fcc Ca, double hcp La and grey Sn.", "Our list of phases has no other structure of this formula, so none was compared.", "r²SCAN puts grey tin, the reference for Sn, about 0.1 eV per atom too far below white tin, the metal (against the real difference in Mehl et al., arXiv:2010.07168). So a metal's formation energy can be about 0.1 eV too high for each Sn atom, as our fit to measured intermetallics also finds, with a wide scatter. That changes its energy above the hull only where elemental Sn is a competing phase."], "caution": "Some of these results are doubtful; see the notes after them.", "structure": {"cell": {"a": 9.468, "c": 6.911}, "sites": [["Ca", "4d", "1/3", "2/3", 0], ["La", "6g", 0.2658, 0, 0.25], ["Sn", "6g", 0.6172, 0, 0.25]], "relaxed_in": "r²SCAN", "before_relaxation": {"source": "a calculated one from the Alexandria database", "space_group": "P6_3/mcm", "cell": {"a": 9.478, "c": 6.861}, "sites": [["Ca", "4d", "1/3", "2/3", 0], ["La", "6g", 0.2658, 0, 0.25], ["Sn", "6g", 0.6171, 0, 0.25]]}}, "values": {"formation_energy_eV_per_atom": -0.847, "energy_above_hull_meV_per_atom": 0, "cohesive_energy_eV_per_atom": 4.06, "band_gap_eV": 0.0, "states_at_fermi_level_per_eV_per_atom": 0.11, "unenhanced_sommerfeld_coefficient_mJ_per_K2_per_mol_of_atoms": 0.26, "density_g_per_cm3": 5.28, "volume_Å3_per_atom": 33.54, "magnetic_order": "antiferromagnetic", "kind_of_order_is_decided_in_this_method": true, "net_moment_μB_per_formula_unit": 0.0, "formation_energy_with_spin_orbit_eV_per_atom": -0.85, "band_gap_with_spin_orbit_eV": 0.0, "states_at_fermi_level_with_spin_orbit_per_eV_per_atom": 0.11, "dimensions_of_bonding": 3, "is_polar": false, "nearest_neighbours_Å": {"La–Sn": 3.22, "Ca–Sn": 3.42}, "neighbours": {"Ca": "6 Sn at 3.42 Å, 2 Ca at 3.46 Å and 6 La at 3.92 Å", "La": "5 Sn (2 at 3.22, 1 at 3.33 and 2 at 3.63 Å) and 4 Ca at 3.92 Å", "Sn": "5 La (2 at 3.22, 1 at 3.33 and 2 at 3.63 Å) and 4 Ca at 3.42 Å"}, "lowest_mixture_of_other_formulas": [{"formula": "La4Sn3", "space_group": "I-43d", "share_of_atoms": 0.438, "formation_energy_eV_per_atom": -0.931, "structure_is_by_analogy": true}, {"formula": "CaLaSn", "space_group": "I4/mmm", "share_of_atoms": 0.375, "formation_energy_eV_per_atom": -0.766, "structure_is_by_analogy": true}, {"formula": "Ca2Sn", "space_group": "Pnma", "share_of_atoms": 0.188, "formation_energy_eV_per_atom": -0.766, "structure_is_from": "the Materials Project"}], "energy_above_that_mixture_meV_per_atom": -9}, "notes_on_the_results": {"notes": ["The values with spin–orbit coupling rest on a further run, with no atom moved and the spins started along c. All the others leave it out. The coupling's change in the states at the Fermi level is only rough, above all near a band's edge, since its tetrahedra aren't corrected for the bands' curvature. The states vary steeply with energy near the Fermi level, so their average can be far from the density at that level itself.", "The hull is built from a list of measured and predicted phases of these elements, in the same method. Most of those were relaxed by a learned potential and then loosely by DFT, which in a few left the potential's cell as it was. Unlike the crystal, the competing phases and elements weren't searched for opposed orders of spins that no one atom holds, which could lower some of them.", "The states at the Fermi level are averaged over about 0.1 eV. Its bands overlap so little that this average may be what gives it most of them, so they and the Sommerfeld coefficient are only rough.", "The relaxed crystal is itself among the listed phases, one from Alexandria.", "Each spin is spread over several atoms or lies between them. The spin density's absolute value adds up to 0.92 μB per formula unit, and the moments within atomic spheres, without their signs, to 0.23. The state that counts as parallel spins has a net moment of 0.97 μB per formula unit. DFT often gives a metal weak moments that the real one lacks, so this one's may not be real.", "It has no gap, as the valence and conduction bands overlap, by at least 0.07 eV.", "With spin–orbit coupling it has no gap, as the valence and conduction bands overlap by at least 0.07 eV. Without it there is none, as they overlap by at least 0.07 eV. The two overlaps come from different k-points, so a change in them needn't all be the coupling's."]}, "run_times": {"relaxation_and_ground_state": ["The learned potential PET-MAD, first guess at the structure, which DFT may not use (16 atoms): 13 s on 4 vCPUs (AMD EPYC).", "r²SCAN single point, 3 runs (16 atoms): from 25 s (150 k-points, light settings) to 46 s (189 k-points) on 4 vCPUs, summing to 1.8 min.", "r²SCAN single point, 9 runs (spin-polarised): from 15 s to 65 s (both of those: 16 atoms, 150 k-points, light settings) on 16 vCPUs (AMD EPYC), summing to 4.9 min.", "r²SCAN relaxation, 2 runs (16 atoms, 96 k-points, 5 steps): 15 s and 34 s (spin-polarised) on 16 vCPUs (AMD EPYC).", "r²SCAN single point, 16 runs (spin-polarised): from 16 s (16 atoms, 36 k-points, light settings) to 5.9 min (32 atoms, 144 k-points) on 16 vCPUs (Intel Xeon), summing to 27 min.", "r²SCAN single point with band energies, 3 runs (32 atoms, 126 k-points, spin-polarised): from 2.6 min (bands at 35 k-points) to 11 min (bands at 78 k-points) on 16 vCPUs (Intel Xeon), summing to 17 min.", "r²SCAN single point with density of states (32 atoms, 30 k-points, 240-point k-mesh for the density of states, spin-polarised): 2.4 min on 16 vCPUs (Intel Xeon).", "r²SCAN+SOC single point with density of states (32 atoms, 30 k-points, 240-point k-mesh for the density of states): 87 min on 16 vCPUs (Intel Xeon).", "r²SCAN+SOC single point with band energies (32 atoms, 30 k-points, bands at 16 k-points): 44 min on 16 vCPUs (Intel Xeon).", "Together these used 49 vCPU-hours."]}}